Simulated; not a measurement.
{"formula": "Rh2PdAl8", "space_group": "P-1", "property": "relaxed structure and formation energy", "method": {"name": "r²SCAN", "program": "dft", "known_error": "On alloys and other crystals with few anions or none in our tests, it missed measured formation enthalpies by 0.05 eV per atom and volumes by 1.5% on average. Its competing phases and elements may have used any of our builds. Put on one zero, their energies agreed within 0.13 meV per atom in nine of ten, but about one magnetic run in fifty ended in another state."}, "notes": ["A learned potential took the relaxation's first steps, and DFT finished it. No distortion of lower symmetry was looked for, except any that an order of spins or orbitals brings, so the crystal may be unstable against one.", "The hull is built from a list of measured and predicted phases of these elements, in the same method. Most of those were relaxed by a learned potential and then loosely by DFT, which in a few left the potential's cell as it was.", "In our tests the cohesive energies of 22 transition metals missed by 0.4 eV per atom on average, and a compound carries its elements' errors in proportion.", "The states at the Fermi level are averaged over about 0.1 eV.", "A label such as Al1 counts that element's sites, in the structure's order.", "The crystal's structure is within 0.1 Å of space group C2/m.", "The formation energy is relative to fcc Rh, fcc Pd (ferromagnetic in r²SCAN, unlike the real metal; the moments lower that metal by about 10 meV per Pd atom) and fcc Al.", "Our list of phases has no other structure of this formula, so none was compared."], "structure": {"cell": {"a": 4.724, "b": 5.19, "c": 7.632, "alpha": 69.57, "beta": 72.04, "gamma": 89.06}, "sites": [["Rh", "2i", 0.3394, 0.3377, 0.3244], ["Pd", "1a", 0, 0, 0], ["Al", "2i", 0.1726, 0.4339, 0.6422], ["Al", "2i", 0.1803, 0.9232, 0.6444], ["Al", "2i", 0.252, 0.438, -0.0008], ["Al", "2i", 0.3972, 0.8954, 0.2084]], "relaxed_in": "r²SCAN", "before_relaxation": {"source": "a calculated one from the Alexandria database", "space_group": "P-1", "cell": {"a": 4.778, "b": 5.213, "c": 7.63, "alpha": 70.73, "beta": 72.33, "gamma": 89.94}, "sites": [["Rh", "2i", 0.3421, 0.338, 0.3241], ["Pd", "1a", 0, 0, 0], ["Al", "2i", 0.1671, 0.4315, 0.6451], ["Al", "2i", 0.1832, 0.9244, 0.6392], ["Al", "2i", 0.2501, 0.4423, 0.0002], ["Al", "2i", 0.3987, 0.897, 0.2068]]}}, "values": {"formation_energy_eV_per_atom": -0.593, "energy_above_hull_meV_per_atom": 101, "cohesive_energy_eV_per_atom": 4.57, "band_gap_eV": 0.0, "states_at_fermi_level_per_eV_per_atom": 0.31, "unenhanced_sommerfeld_coefficient_mJ_per_K2_per_mol_of_atoms": 0.73, "density_g_per_cm3": 5.28, "volume_Å3_per_atom": 15.09, "magnetic_order": "none", "dimensions_of_bonding": 3, "is_polar": false, "nearest_neighbours_Å": {"Al–Al": 2.44, "Rh–Al": 2.51, "Pd–Al": 2.58}, "neighbours": {"Rh": "10 Al at 2.51 to 2.73 Å", "Pd": "12 Al (2 at 2.58, 8 at 2.75 and 2 at 3.13 Å) [distorted icosahedron]", "Al1": "3 Rh (1 at 2.53, 1 at 2.66 and 1 at 2.73 Å), 9 Al at 2.55 to 3.19 Å and 1 Pd at 2.75 Å", "Al2": "3 Rh (1 at 2.53, 1 at 2.65 and 1 at 2.73 Å), 9 Al at 2.55 to 3.22 Å and 1 Pd at 2.75 Å", "Al3": "8 Al (2 at 2.44 to 2.45 and 6 at 2.87 to 3.13 Å), 2 Rh at 2.51 Å and 2 Pd at 2.58 and 3.13 Å", "Al4": "2 Rh at 2.71 and 2.72 Å, 2 Pd at 2.75 Å and 9 Al at 2.82 to 3.22 Å"}, "lowest_mixture_of_other_formulas": [{"formula": "Rh2Al5", "space_group": "P6_3/mmc", "share_of_atoms": 0.398, "formation_energy_eV_per_atom": -0.797, "structure_is_from": "the Materials Project"}, {"formula": "Rh2Al9", "space_group": "P2_1/c", "share_of_atoms": 0.375, "formation_energy_eV_per_atom": -0.517, "structure_is_from": "the Materials Project"}, {"formula": "Pd2Al3", "space_group": "P-3m1", "share_of_atoms": 0.227, "formation_energy_eV_per_atom": -0.804, "structure_is_from": "the Materials Project"}], "energy_above_that_mixture_meV_per_atom": 101}, "notes_on_the_results": {"notes": ["No moments survive from a start with parallel spins."]}, "run_times": {"relaxation_and_ground_state": ["The learned potential PET-MAD, first guess at the structure, which DFT may not use (11 atoms): 15 s on 4 vCPUs (Intel Xeon).", "r²SCAN single point (11 atoms, 72 k-points, spin-polarised): 17 s on 4 vCPUs (AMD EPYC).", "r²SCAN single point, 2 runs (11 atoms, 240 k-points, light settings): 6 s (spin-polarised) and 6 s on 16 vCPUs (AMD EPYC).", "r²SCAN relaxation, 2 runs (11 atoms): 15 s (240 k-points, 7 steps) and 29 s (630 k-points, 6 steps) on 16 vCPUs (AMD EPYC).", "r²SCAN single point with band energies (11 atoms, 280 k-points, bands at 742 k-points): 14 s on 16 vCPUs (AMD EPYC).", "Together these used 21 vCPU-minutes."]}}